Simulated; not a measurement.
{"formula": "UNiSi", "space_group": "Pnma", "property": "altermagnetism and spin splitting", "method": {"name": "r²SCAN", "program": "dft", "known_error": "Its classing of a given order agreed with a second analysis for all 137 antiferromagnets in our tests, so it is as sure as the calculated order and structure."}, "notes": ["These values belong to the calculated collinear order, which may well not be the real one, and another order would have others.", "The values leave out spin–orbit coupling.", "The remaining notes are on the crystal's structure and ground state.", "A partly filled 5f shell has several states in r²SCAN, and a calculation can end in one that is up to 0.1 eV per atom above the lowest, with another gap and another ranking of the magnetic orders. In our tests, r²SCAN's volumes for metals with moments on uranium ran from 4% too small to 7% too large.", "The moments on uranium are the spins alone, without the orbital moment, which opposes the spin and is usually as large or larger. The real moments on uranium, and their order, may be quite different, and in many such metals they vanish.", "DFT can miss strong correlation in the 5f bands of uranium, so the real states at the Fermi level may be quite different.", "r²SCAN can give a metal moments that are too large, or that the real one lacks, and can choose the wrong order."], "caution": "The crystal's structure or ground state is in some doubt; see the notes after the results.", "values": {"is_altermagnet": false, "largest_spin_moment_within_a_sphere_μB": 2.01, "best_other_order_less_best_altermagnet_meV_per_magnetic_atom": null}, "structure": {"cell": {"a": 7.044, "b": 4.195, "c": 6.861}, "sites": [["U", "4c", 0.0201, 0.25, 0.1972], ["Ni", "4c", 0.3139, 0.25, 0.9179], ["Si", "4c", 0.1894, 0.25, 0.5936]], "relaxed_in": "r²SCAN", "starting_structure": "a calculated one from the Materials Project"}, "ground_state": {"method": "r²SCAN", "program": "dft", "energy_above_hull_meV_per_atom": 31, "magnetic_order": "antiferromagnetic"}, "notes_on_the_results": {"notes": ["In the calculated order, spins are opposed in half of the U–U pairs at 3.44 Å and in none at 3.60 Å. The real crystal's pattern can be another.", "It isn't an altermagnet, since a translation takes one spin's atoms to the other's, which makes the two spins' bands the same at every k-point.", "The remaining notes are on the crystal's structure and ground state.", "The crystal's relaxation moved far from the starting structure.", "Its starting structure has U atoms only 2.65 Å apart, so it was also relaxed from the more open forms that r²SCAN gives UIrSi and URhSi. Its ground state, which is the lowest of the three, comes from one of those."]}}